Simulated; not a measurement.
{"formula": "Cs3Pb2SnCl9", "space_group": "P-3m1", "property": "electric field gradients and quadrupole couplings", "method": {"name": "r²SCAN+rVV10", "program": "dft", "known_error": "In our tests on 74 crystals, 83 quadrupole couplings of various elements lay typically 10% from the measured ones, and within 25% four times in five, though small ones can be far off."}, "notes": ["The gradients are for atoms at rest. Vzz is the tensor's principal value of largest size. A coupling is the size of eQVzz/h, for the isotope's tabulated quadrupole moment Q (Stone, IAEA, INDC(NDS)-0833, 2021). A site's number counts its element's sites in the structure's order.", "Spin–orbit coupling is left out, which can move the gradients at and beside Pb and Sn. In our tests it moved some heavy elements' by next to nothing, and Bi's in Bi₂Se₃ by over half.", "We haven't compared a gradient at Pb with measurement, so the known error doesn't cover it.", "The remaining notes are on the crystal's structure and ground state.", "Without spin–orbit coupling, the gap in r²SCAN+rVV10 of a compound of Pb, Bi or Po can be far wider than the real one, as it is in PbTe and Bi₂Te₃.", "With spin–orbit coupling a gap in r²SCAN+rVV10 is usually too narrow, so it needn't be nearer the real one than the gap without."], "structure": {"cell": {"a": 7.91, "c": 9.687}, "sites": [["Cs", "1a", 0, 0, 0], ["Cs", "2d", "1/3", "2/3", 0.3334], ["Pb", "2d", "1/3", "2/3", 0.8305], ["Sn", "1b", 0, 0, 0.5], ["Cl", "3e", 0.5, 0, 0], ["Cl", "6i", 0.1646, 0.8354, 0.6641]], "relaxed_in": "r²SCAN+rVV10", "starting_structure": "a calculated one from the Alexandria database"}, "values": {"sites": {"Cs1": {"Vzz_1e21_V_per_m2": -0.085, "asymmetry": 0.0, "isotope": "133Cs", "quadrupole_coupling_size_MHz": 0.007, "highest_NQR_line_MHz": 0.0015}, "Cs2": {"Vzz_1e21_V_per_m2": 0.042, "asymmetry": 0.0, "isotope": "133Cs", "quadrupole_coupling_size_MHz": 0.0035, "highest_NQR_line_MHz": 0.0007}, "Pb": {"Vzz_1e21_V_per_m2": -0.066, "asymmetry": 0.0}, "Sn": {"Vzz_1e21_V_per_m2": 0.074, "asymmetry": 0.0}, "Cl1": {"Vzz_1e21_V_per_m2": 7.82, "asymmetry": 0.0, "Vzz_axis": "towards a neighbouring Pb", "isotope": "35Cl", "quadrupole_coupling_size_MHz": 15.4, "highest_NQR_line_MHz": 7.72}, "Cl2": {"Vzz_1e21_V_per_m2": 8.6, "asymmetry": 0.0, "Vzz_axis": "along its bonds to Pb and Sn", "isotope": "35Cl", "quadrupole_coupling_size_MHz": 17.0, "highest_NQR_line_MHz": 8.5}}}, "ground_state": {"method": "r²SCAN+rVV10", "program": "dft", "energy_above_hull_meV_per_atom": 28, "magnetic_order": "none"}, "notes_on_the_results": {"notes": ["By Löwdin's projections, Cl1's p orbital along the axis of Vzz holds 1.70 electrons, and the two across it 1.90 each on average; Cl2's p orbital along the axis of Vzz holds 1.69 electrons, and the two across it 1.90 each on average. These counts move charge from anions to cations, so they compare only between sites with like neighbours, and to about 0.03 electron. In our tests such counts followed large changes of a gradient, but not always those of about 10%."]}, "run_times": {"this_property": ["r²SCAN+rVV10 single point with electric field gradients (15 atoms, 100 k-points): 49 s on 4 vCPUs (Intel Xeon).", "r²SCAN+rVV10 single point (15 atoms, 100 k-points): 68 s on 4 vCPUs (Intel Xeon).", "Together these used 7.8 vCPU-minutes."]}}